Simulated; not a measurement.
{"formula": "YNiAl2", "space_group": "Pnma", "property": "relaxed structure and formation energy", "method": {"name": "r²SCAN", "program": "dft", "known_error": "On alloys and other crystals with few anions or none in our tests, it missed measured formation enthalpies by 0.05 eV per atom and volumes by 1.5% on average. Its competing phases and elements may have used any of our builds. Put on one zero, their energies agreed within 0.13 meV per atom in nine of ten, but about one magnetic run in fifty ended in another state."}, "notes": ["A learned potential took the relaxation's first steps, and DFT finished it. No distortion of lower symmetry was looked for, except any that an order of spins or orbitals brings, so the crystal may be unstable against one.", "The hull is built from a list of measured and predicted phases of these elements, in the same method. Most of those were relaxed by a learned potential and then loosely by DFT, which in a few left the potential's cell as it was.", "In our tests the cohesive energies of 22 transition metals missed by 0.4 eV per atom on average, and a compound carries its elements' errors in proportion.", "The states at the Fermi level are averaged over about 0.1 eV.", "A label such as Y1 counts that element's sites, in the structure's order.", "The formation energy is relative to hcp Y (ferromagnetic in r²SCAN, unlike the real metal; the moments lower that metal by about 40 meV per Y atom), ferromagnetic fcc Ni and fcc Al."], "values": {"formation_energy_eV_per_atom": -0.652, "energy_above_hull_meV_per_atom": 29, "cohesive_energy_eV_per_atom": 4.64, "band_gap_eV": 0.0, "states_at_fermi_level_per_eV_per_atom": 0.37, "unenhanced_sommerfeld_coefficient_mJ_per_K2_per_mol_of_atoms": 0.88, "density_g_per_cm3": 4.74, "volume_Å3_per_atom": 17.64, "magnetic_order": "none", "dimensions_of_bonding": 3, "is_polar": false, "nearest_neighbours_Å": {"Ni–Al": 2.42, "Y–Ni": 2.84}, "neighbours": {"Y1": "3 Ni (1 at 2.84, 1 at 3.03 and 1 at 3.16 Å), 10 Al at 3.07 to 3.27 Å and 2 Y at 3.62 Å", "Y2": "3 Ni (1 at 2.86, 1 at 2.99 and 1 at 3.01 Å), 10 Al at 3.06 to 3.35 Å and 2 Y at 3.62 Å", "Ni1": "6 Al (2 at 2.48, 2 at 2.50 and 2 at 2.55 Å) and 3 Y (1 at 2.84, 1 at 2.99 and 1 at 3.16 Å)", "Ni2": "6 Al (2 at 2.42, 2 at 2.47 and 2 at 2.48 Å) and 3 Y (1 at 2.86, 1 at 3.01 and 1 at 3.03 Å)", "Al1": "3 Ni (1 at 2.42, 1 at 2.47 and 1 at 2.50 Å), 3 Al (1 at 2.62, 1 at 2.78 and 1 at 2.84 Å) and 5 Y at 3.06 to 3.35 Å", "Al2": "3 Ni (2 at 2.48 and 1 at 2.55 Å), 4 Al (1 at 2.65, 1 at 2.84 and 2 at 3.09 Å) and 5 Y at 3.08 to 3.27 Å [distorted anticuboctahedron]"}, "shortest_distances_of_other_pairs_Å": {"Ni–Ni": 3.94}, "lowest_mixture_of_other_formulas": [{"formula": "YNi2Al3", "space_group": "P6/mmm", "share_of_atoms": 0.5, "formation_energy_eV_per_atom": -0.686, "structure_is_from": "the Materials Project"}, {"formula": "Y3NiAl5", "space_group": "P-62m", "share_of_atoms": 0.375, "formation_energy_eV_per_atom": -0.599, "structure_is_from": "OQMD"}, {"formula": "YNiAl", "space_group": "Pnma", "share_of_atoms": 0.125, "formation_energy_eV_per_atom": -0.598, "structure_is_by_analogy": true}], "energy_above_that_mixture_meV_per_atom": -10}, "structure": {"cell": {"a": 15.036, "b": 6.813, "c": 5.512}, "sites": [["Y", "4c", 0.1046, 0.25, 0.2257], ["Y", "4c", 0.3619, 0.25, 0.5221], ["Ni", "4c", 0.183, 0.25, 0.7573], ["Ni", "4c", 0.4284, 0.25, 0.0076], ["Al", "8d", 0.0425, 0.0578, 0.7122], ["Al", "8d", 0.2109, 0.5551, 0.5247]], "relaxed_in": "r²SCAN", "before_relaxation": {"source": "a calculated one from the Alexandria database", "space_group": "Pnma", "cell": {"a": 15.126, "b": 6.854, "c": 5.52}, "sites": [["Y", "4c", 0.1052, 0.25, 0.2296], ["Y", "4c", 0.3616, 0.25, 0.5237], ["Ni", "4c", 0.1822, 0.25, 0.7587], ["Ni", "4c", 0.4283, 0.25, 0.009], ["Al", "8d", 0.0414, 0.057, 0.718], ["Al", "8d", 0.2115, 0.5548, 0.5263]]}}, "notes_on_the_results": {"notes": ["The crystal lies 29 meV per atom above another structure of this formula, one from the Materials Project in space group Cmcm. That structure has a formation energy of −0.681 eV per atom and 17.7 Å³ per atom, and is listed with 8 atoms in its primitive cell. On its own mesh of k-points, that structure's gap is zero in r²SCAN. The Materials Project or the COD lists a sample in that space group.", "No lower state came from starting with parallel spins."]}, "run_times": {"relaxation_and_ground_state": ["The learned potential PET-OMat, first guess at the structure, which DFT may not use (32 atoms): 10 s on 4 vCPUs (Intel Xeon).", "r²SCAN single point (32 atoms, 18 k-points, spin-polarised): 46 s on 4 vCPUs (Intel Xeon).", "r²SCAN single point, 4 runs (32 atoms): from 7 s (60 k-points, light settings) to 38 s (60 k-points, spin-polarised, light settings) on 16 vCPUs (Intel Xeon), summing to 1.7 min.", "r²SCAN relaxation (32 atoms, 72 k-points, 5 steps): 35 s on 16 vCPUs (Intel Xeon).", "r²SCAN single point with band energies (32 atoms, 80 k-points, bands at 110 k-points): 22 s on 16 vCPUs (AMD EPYC).", "Together these used 46 vCPU-minutes."]}}